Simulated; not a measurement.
{"material": "amorphous As₄₂Se₅₈", "nominal_atomic_percent": {"As": 42.0, "Se": 58.0}, "how_its_cells_were_made": "A learned potential (a NEP) cooled 6 melts of about 100 atoms (starting temperature 1200 K) at 0.7 K/ps, under 0.3 GPa, and another, PET-MAD, annealed them. VASP, in r²SCAN+rVV10 without spin, then relaxed each glass's atoms and volume at 0 K. The melts were cooled under a load, which was chosen to bring six trial glasses near their measured densities. So fast a quench leaves more disorder than a real glass has, and the composition may really crystallise or unmix.", "cell": "Number 4 of 6. One cell's values scatter about the glass's.", "atoms_in_the_cell": {"As": 42, "Se": 58}, "structure": {"method": "A learned potential's quench, last relaxed in r²SCAN+rVV10 by our DFT code.", "cubic_cell_side_angstrom": 14.3, "positions_angstrom": {"As": [[0.82, 5.66, 2.35], [3.43, 3.8, 0.19], [1.18, 9.65, 11.25], [1.06, 10.3, 1.13], [11.73, 3.03, 5.19], [8.98, 13.08, 10.17], [1.67, 14.27, 5.11], [3.64, 1.73, 10.55], [12.79, 8.28, 5.86], [5.98, 3.47, 2.16], [11.91, 2.23, 7.61], [0.15, 1.37, 10.57], [2.16, 12.37, 8.84], [1.89, 9.26, 6.8], [13.04, 13.73, 12.94], [5.07, 3.73, 9.81], [10.54, 1.31, 1.32], [13.71, 4.47, 5.62], [12.93, 12.73, 2.02], [12.38, 6.58, 10.19], [10.92, 13.39, 7.22], [9.22, 8.23, 10.31], [3.08, 11.17, 4.33], [7.7, 1.72, 9.18], [12.65, 5.65, 13.81], [6.06, 12.38, 4.67], [3.53, 5.28, 6.03], [6.4, 6.74, 4.5], [6.06, 8.73, 10.92], [0.6, 8.06, 0.2], [9.14, 13.7, 4.08], [8.21, 13.62, 13.67], [3.54, 6.94, 9.64], [4.26, 12.05, 0.88], [5.3, 12.19, 11.91], [9.8, 10.16, 6.44], [6.95, 4.82, 7.42], [10.22, 8.09, 0.96], [4.54, 0.66, 7.31], [9.58, 8.56, 4.52], [10.12, 5.86, 2.02], [7.21, 9.06, 3.92]], "Se": [[1.71, 7.26, 11.17], [10.89, 11.98, 9.16], [0.76, 13.57, 11.61], [11.96, 6.07, 5.24], [1.83, 2.91, 11.53], [10.05, 5.99, 10.4], [1.54, 9.32, 4.43], [12.37, 8.6, 11.55], [12.63, 1.67, 12.11], [8.11, 7.09, 1.48], [13.1, 0.13, 7.38], [7.89, 8.15, 12.35], [5.69, 1.17, 1.47], [4.6, 5.51, 11.3], [10.65, 9.71, 2.71], [13.67, 3.81, 7.99], [2.58, 1.58, 8.33], [7.21, 7.91, 8.96], [13.59, 7.53, 2.19], [6.44, 10.25, 5.85], [8.29, 6.1, 5.87], [1.84, 12.86, 3.13], [3.77, 1.4, 0.06], [13.97, 0.17, 0.75], [7.18, 3.3, 10.9], [14.1, 4.13, 0.74], [3.86, 0.92, 5.01], [0.79, 1.86, 3.89], [4.76, 7.36, 6.2], [8.61, 3.1, 7.39], [2.45, 11.24, 13.73], [11.49, 11.66, 5.59], [4.28, 12.56, 7.68], [3.65, 3.95, 2.64], [2.61, 5.16, 8.3], [13.51, 9.86, 9.88], [3.04, 10.4, 9.91], [9.8, 1.07, 10.08], [0.6, 11.27, 7.32], [6.04, 11.0, 13.88], [9.27, 1.5, 13.6], [9.74, 12.32, 12.3], [7.47, 13.89, 5.92], [5.38, 3.73, 5.93], [5.73, 4.52, 14.29], [6.55, 14.28, 12.07], [7.64, 12.24, 2.86], [11.21, 8.63, 7.65], [0.34, 7.44, 7.12], [12.79, 1.38, 3.83], [6.59, 11.0, 10.26], [13.16, 10.95, 0.36], [10.56, 13.15, 1.47], [10.47, 4.66, 14.23], [4.33, 10.27, 2.47], [2.5, 6.9, 1.13], [13.18, 4.8, 11.64], [8.84, 1.6, 3.07]]}}, "density": {"method": "The volume that VASP's r²SCAN+rVV10 gave after the learned potential's quench.", "known_error": "It was about 4% under the measured density in 32 chalcogenide glasses and films.", "g_per_cm3": 4.39}, "thermal_conductivity": {"method": "Calculated by the harmonic theory of Allen and Feldman, in r²SCAN+rVV10 without spin, by our plane-wave PAW DFT code. That relaxed the cell's atoms again at its volume, to 0.003 eV/Å, and found its force constants by perturbation theory, at 300 eV and Γ. They were interpolated to 4×4×4 wavevectors, with the long-ranged forces of the Born charges. A mode's diffusivity sums its couplings to the others by the heat flux, and we gave that sum's delta function a Gaussian's standard deviation of 0.39 meV, which is four spacings of the lower half of the modes. The modes have Bose–Einstein statistics, and the structure is frozen at every temperature. Anharmonicity, the long free paths of sound waves, any electrons' heat and a film's interfaces are left out.", "known_error": "It usually reads low, and it failed its check on changes. For about 35 chalcogenide glasses and films at room temperature, it gave a median of about 0.75 of the measured value, and 0.6 to 1.15 for eight in ten. Most bulk selenides read about 0.7, as did Ge₂Sb₂Te₅, the best-measured film, while one laboratory's films and two Te-rich glasses mostly read high. It followed the changes among bulk Ge–Ga–Se glasses, but among like tellurides it did worse than assuming none. Other temperatures are unchecked, and many such glasses soften or crystallise below 600 K.", "at_300_k_w_per_m_k": 0.149, "along_x_y_and_z_at_300_k_w_per_m_k": [0.155, 0.165, 0.127], "by_temperature_w_per_m_k": {"100 K": 0.131, "150 K": 0.141, "200 K": 0.146, "250 K": 0.148, "300 K": 0.149, "400 K": 0.151, "500 K": 0.151, "600 K": 0.152}}, "dielectric_response": {"method": "Perturbation theory in r²SCAN+rVV10 by our DFT code, on one shifted k-point, with the ions' part from the harmonic modes at Γ. One soft mode can dominate that part in a cell.", "known_error": "These weren't checked against measurements, and defect levels in a quenched cell's gap can inflate them. In 99 chalcogenide cells the electronic constant was a median 6% above that of a method in VASP, and the static one 9%.", "electronic_dielectric_constant": 7.95, "static_dielectric_constant": 10.3, "mean_born_charges_e": {"As": 1.55, "Se": -1.12}}, "run_times": ["r²SCAN+rVV10 relaxation, perturbation theory with a field and Allen–Feldman sums in our DFT code (100 atoms): 1,027 s on 16 vCPUs (AMD EPYC)."]}